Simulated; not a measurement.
{"material": "amorphous SiO₂/largely crystalline HfO₂ with an oxide layer of 50% La and 50% W, at 10.9×10¹⁴ cations/cm²", "family": "thinner and thicker dipole layers between amorphous silica and largely crystalline hafnia", "design": {"dopant": "W", "codopant": "La", "share": 50, "cations": 12}, "added_cations_1e14_per_cm2": {"La": 5.44, "W": 5.44}, "method": "Learned potentials made this structure. NEP89 quenched the two films, and PET-MAD relaxed them, and then, with every mass set to 25 u, melted the middle of the stack at 5000 K, held it at 3200 K for 4.5 ps, cooled it to 1400 K in 9 ps and then to 100 K, and relaxed it. r²SCAN at 500 eV (PAW, Γ point, dipole correction) then relaxed it for up to 12 steps, towards 0.12 eV/Å. Atoms tagged 0 stayed where the potentials put them, and those tagged 2 moved as one body. The undoped stacks' and crystalline oxides' values were calculated beforehand in the DFT code, with the same PAW files. A threshold shift is the vacuum step of a blank, which is the same stack with a layer of HfO₂, less this stack's. The blank's layer has as many cations as this one. What HSE06 adds to the blank is taken from a blank with eight. No cell was tested for whether bonds still join the silica to the hafnia.", "check_against_measurements": "At this dose the method failed its check. With La, Al and Y, mean shifts from the blank were 0.37 V off, where predicting no shift gives 0.29, though the three came out in the measured order. From the stack with no layer, which wasn't the check's zero, they were 0.20 V off. The measured values were interpolated or scaled from other doses, and the other elements and quantities are unchecked at this one. Measured with La alone, in other stacks: −55 mV for each 10¹⁴/cm² (Suarez-Segovia et al., IEEE Electron Device Letters), and −0.35 V from a cap of unknown dose (Sato et al., VLSI Symposium 2008). No measured shift was compared for W.", "limits": "There is no silicon channel, gate metal or fixed charge, and the layer was put at the interface by hand. The potentials have no explicit long-range electrostatics. PET-MAD's energies favour large dipoles more than r²SCAN's do, so it probably exaggerates differences between layers. The slab's free faces can set its gap. The melt's height is fixed by an assumed volume for each oxide, which the added thickness mostly repeats.", "note": "This is one small glass. Its step scatters from glass to glass by 0.6 to 1.2 V, depending on the layer, so only the mean of many is a prediction. A state's shares are as the DFT code divides it among the atoms, and another division would give other shares.", "zero_of_the_shifts": "The blank only adds HfO₂ to HfO₂, which should shift nothing, yet its vacuum step lies 0.41 ± 0.05 V from that of the stack with no layer, for an unknown cause. So the zero of these shifts is unsure by about that much, and those from the blank were mostly more negative than the measured ones.", "threshold_shift_of_all_cells_V": {"mean": -0.725, "standard_error": 0.071, "cells": 125, "mean_from_the_stack_with_no_layer": -0.318}, "left_out_of_the_mean_because": "the gap was under 0.2 eV", "r2SCAN": {"vacuum_step_hafnia_less_silica_eV": -3.01, "slab_gap_eV": 0.032, "highest_filled_state_shares": {"O": 0.96, "Si": 0.04, "Hf": 0.0, "W": 0.0, "La": 0.0}, "lowest_empty_state_shares": {"O": 0.38, "Si": 0.0, "Hf": 0.02, "W": 0.57, "La": 0.03}, "threshold_shift_V": 1.754, "largest_force_left_eV_per_angstrom": 0.218, "dopants": {"La": {"effective_coordination_number": 6.06, "oxygen_bond_angstrom": 2.468, "share_of_its_oxygens_on_Si": 0.34, "share_of_its_oxygens_on_Hf": 0.41}, "W": {"effective_coordination_number": 4.6, "oxygen_bond_angstrom": 1.844, "share_of_its_oxygens_on_Si": 0.3, "share_of_its_oxygens_on_Hf": 0.22}}, "Si_O_Si_bridges": 40, "oxygens_on_one_Si": 16, "O_O_bonds": 0}, "structure_from_the_learned_potentials": {"cell_angstrom": [10.5, 10.5, 32.0], "elements": "O Si Si O O Si Si O O Si O O Si O O O O O Si O O O O O O O O O Si O O Si O O O Si Si O O O Si O O O Si O O Si O O Si Si Si O Si O O O O Si O O Si Si Si O Si Si O O O O Hf Hf O Hf Hf O O O Hf Hf O O O O O O O O O O Hf O O O Hf Hf Hf O O O O O O Hf O Hf O O O O O O O O O Hf Hf Hf O O O Hf O O O Hf O O Hf Hf Hf O O Hf O O Hf O O Hf O Hf O W O O W O O O La O O La O O O W O O O La La O O O O O La W O O La O O O O W W O O", "tags": "100010111110100100110000101010101110111100001000010111000110101000100110121112112212122212122221121221112221121211222221211111121211212222111122111111111111111111111111111111111111111", "positions_angstrom": [[10.176, 10.298, 10.25], [2.773, 7.508, 6.154], [5.548, 6.995, 6.958], [3.584, 1.217, 7.899], [2.249, 1.764, 10.237], [3.217, 6.475, 8.665], [9.35, 3.852, 9.943], [1.117, 2.129, 12.699], [3.269, 9.864, 9.923], [3.946, 8.51, 10.564], [8.6, 2.48, 9.279], [2.497, 7.604, 7.754], [5.015, 9.103, 15.547], [8.548, 8.969, 5.996], [0.393, 4.509, 6.733], [0.939, 9.918, 15.381], [6.854, 7.806, 7.47], [10.115, 5.268, 9.096], [3.485, 0.972, 9.505], [4.558, 7.884, 14.597], [9.142, 8.653, 8.567], [6.147, 5.694, 6.197], [2.276, 0.732, 5.767], [8.913, 0.657, 7.534], [0.246, 3.465, 10.736], [10.33, 0.14, 5.389], [1.993, 7.938, 13.928], [8.212, 4.478, 7.44], [3.457, 7.503, 13.461], [4.796, 1.503, 5.617], [8.157, 4.385, 10.943], [2.027, 4.667, 6.687], [3.223, 7.104, 10.172], [8.031, 8.592, 11.257], [4.834, 1.393, 10.31], [0.05, 9.358, 8.987], [7.171, 3.816, 12.146], [3.711, 8.573, 12.196], [5.546, 8.538, 10.231], [4.064, 3.608, 14.163], [6.69, 4.342, 6.898], [7.545, 0.778, 5.273], [4.416, 7.71, 6.002], [2.776, 3.269, 6.277], [6.762, 9.484, 10.74], [5.593, 3.934, 8.04], [2.401, 5.958, 5.719], [9.656, 5.201, 7.549], [9.346, 6.672, 6.938], [6.149, 10.287, 12.003], [8.824, 0.057, 6.002], [1.636, 2.832, 11.325], [1.103, 0.876, 16.048], [3.647, 5.972, 13.047], [1.202, 10.078, 6.094], [2.55, 5.073, 8.175], [4.798, 6.534, 8.319], [2.94, 1.896, 19.877], [5.647, 4.506, 12.221], [6.364, 1.635, 6.03], [6.75, 2.264, 11.878], [6.475, 1.238, 7.612], [5.497, 1.265, 11.792], [3.366, 1.736, 6.384], [7.773, 1.135, 8.596], [0.888, 9.844, 7.685], [4.084, 4.448, 12.724], [8.456, 7.984, 7.262], [6.737, 3.186, 5.785], [8.114, 3.88, 13.463], [7.336, 0.057, 9.701], [1.851, 8.677, 5.501], [4.582, 1.17, 22.655], [4.673, 2.159, 26.301], [10.151, 1.633, 16.042], [8.334, 1.227, 22.643], [1.057, 6.397, 22.512], [2.922, 1.01, 26.725], [10.465, 9.004, 19.349], [6.486, 0.34, 23.076], [2.92, 10.076, 25.198], [6.425, 10.074, 25.196], [1.363, 4.513, 21.438], [4.672, 3.412, 24.719], [2.962, 10.434, 23.054], [6.425, 8.702, 26.666], [9.923, 8.701, 26.677], [8.184, 8.664, 24.714], [2.938, 6.011, 23.155], [2.92, 6.263, 26.726], [6.393, 7.97, 22.835], [4.673, 0.687, 24.91], [9.92, 4.821, 25.202], [8.172, 5.939, 24.906], [6.424, 1.01, 26.724], [9.916, 10.381, 23.131], [8.194, 6.942, 22.931], [4.672, 7.409, 26.298], [3.169, 3.663, 20.928], [1.164, 8.663, 24.714], [8.175, 3.414, 24.717], [10.018, 7.695, 23.071], [6.507, 5.405, 22.891], [0.882, 0.26, 21.072], [1.172, 0.69, 24.909], [2.919, 4.822, 25.204], [4.671, 5.936, 24.911], [1.232, 1.216, 22.772], [7.854, 2.895, 21.671], [6.424, 3.451, 26.672], [8.486, 4.219, 17.391], [8.174, 0.69, 24.906], [0.444, 5.415, 15.142], [9.726, 5.238, 22.968], [1.171, 3.412, 24.722], [2.918, 8.702, 26.666], [6.422, 6.261, 26.725], [8.174, 2.157, 26.3], [6.422, 4.823, 25.201], [6.506, 9.187, 21.153], [4.673, 8.662, 24.714], [4.675, 7.906, 20.956], [6.197, 4.663, 19.184], [4.743, 6.698, 22.573], [8.31, 8.021, 21.243], [2.816, 2.415, 22.572], [10.118, 2.392, 22.572], [8.174, 7.409, 26.297], [0.846, 5.328, 18.436], [9.918, 3.449, 26.676], [10.129, 9.061, 21.511], [2.844, 2.543, 18.013], [1.169, 7.41, 26.299], [5.092, 2.799, 21.538], [9.919, 6.258, 26.727], [9.923, 10.071, 25.2], [9.922, 1.006, 26.727], [1.17, 5.938, 24.91], [6.448, 4.233, 21.158], [8.682, 8.819, 17.053], [10.024, 7.143, 12.423], [9.84, 3.919, 21.212], [2.922, 3.452, 26.677], [1.171, 2.156, 26.304], [8.306, 0.059, 21.028], [4.489, 1.923, 14.913], [6.629, 8.714, 19.177], [4.926, 0.036, 21.062], [1.442, 5.399, 16.704], [1.559, 0.89, 17.639], [6.697, 6.488, 17.477], [3.11, 5.955, 16.618], [10.051, 3.277, 14.354], [10.378, 9.658, 12.833], [1.565, 8.247, 21.746], [10.365, 7.946, 14.838], [2.228, 1.591, 15.09], [4.953, 8.791, 17.165], [0.126, 6.579, 20.584], [9.877, 8.614, 11.461], [2.299, 7.551, 19.091], [10.102, 2.761, 19.657], [4.287, 1.382, 12.898], [2.144, 0.008, 13.258], [2.855, 9.609, 20.354], [9.139, 6.697, 18.504], [0.568, 8.123, 10.067], [3.33, 4.262, 18.949], [0.68, 7.275, 16.972], [2.91, 3.847, 11.731], [9.652, 0.97, 18.587], [7.828, 5.437, 18.421], [4.546, 5.281, 21.13], [6.176, 1.91, 14.83], [4.521, 6.415, 18.64], [4.337, 2.242, 16.732], [4.214, 10.446, 15.061], [7.3, 0.481, 17.828], [1.603, 3.586, 16.736], [0.479, 7.266, 18.93], [7.037, 9.29, 17.44], [6.631, 9.341, 15.526], [8.281, 5.087, 20.406]]}, "structure_after_r2SCAN": {"cell_angstrom": [10.5, 10.5, 32.0], "elements": "O Si Si O O Si Si O O Si O O Si O O O O O Si O O O O O O O O O Si O O Si O O O Si Si O O O Si O O O Si O O Si O O Si Si Si O Si O O O O Si O O Si Si Si O Si Si O O O O Hf Hf O Hf Hf O O O Hf Hf O O O O O O O O O O Hf O O O Hf Hf Hf O O O O O O Hf O Hf O O O O O O O O O Hf Hf Hf O O O Hf O O O Hf O O Hf Hf Hf O O Hf O O Hf O O Hf O Hf O W O O W O O O La O O La O O O W O O O La La O O O O O La W O O La O O O O W W O O", "tags": "100010111110100100110000101010101110111100001000010111000110101000100110121112112212122212122221121221112221121211222221211111121211212222111122111111111111111111111111111111111111111", "positions_angstrom": [[10.174, 10.317, 10.231], [2.773, 7.508, 6.154], [5.548, 6.995, 6.958], [3.584, 1.217, 7.899], [2.31, 1.755, 10.315], [3.217, 6.475, 8.665], [9.365, 3.858, 9.886], [1.123, 2.254, 12.684], [3.278, 9.888, 9.887], [3.983, 8.538, 10.492], [8.616, 2.474, 9.273], [2.497, 7.604, 7.754], [5.245, 9.247, 15.31], [8.548, 8.969, 5.996], [0.393, 4.509, 6.733], [1.124, 10.141, 15.183], [6.854, 7.806, 7.47], [10.115, 5.268, 9.096], [3.516, 0.992, 9.489], [4.761, 7.977, 14.448], [9.142, 8.653, 8.567], [6.147, 5.694, 6.197], [2.276, 0.732, 5.767], [8.913, 0.657, 7.534], [0.27, 3.47, 10.666], [10.33, 0.14, 5.389], [2.141, 8.102, 13.866], [8.212, 4.478, 7.44], [3.577, 7.615, 13.38], [4.796, 1.503, 5.617], [8.19, 4.45, 10.858], [2.027, 4.667, 6.687], [3.235, 7.132, 10.162], [8.029, 8.615, 11.29], [4.898, 1.403, 10.224], [0.05, 9.358, 8.987], [7.172, 3.914, 12.027], [3.803, 8.669, 12.118], [5.579, 8.573, 10.176], [4.219, 3.744, 14.055], [6.69, 4.342, 6.898], [7.545, 0.778, 5.273], [4.416, 7.71, 6.002], [2.776, 3.269, 6.277], [6.776, 9.506, 10.736], [5.593, 3.934, 8.04], [2.401, 5.958, 5.719], [9.656, 5.201, 7.549], [9.346, 6.672, 6.938], [6.174, 10.348, 11.98], [8.824, 0.057, 6.002], [1.66, 2.909, 11.296], [1.362, 1.088, 15.825], [3.701, 6.079, 12.964], [1.202, 10.078, 6.094], [2.55, 5.073, 8.175], [4.798, 6.534, 8.319], [3.298, 2.291, 19.7], [5.66, 4.607, 12.035], [6.364, 1.635, 6.03], [6.801, 2.345, 11.791], [6.475, 1.238, 7.612], [5.567, 1.333, 11.695], [3.366, 1.736, 6.384], [7.773, 1.135, 8.596], [0.888, 9.844, 7.685], [4.129, 4.561, 12.608], [8.456, 7.984, 7.262], [6.737, 3.186, 5.785], [8.057, 4.044, 13.378], [7.372, 0.064, 9.706], [1.851, 8.677, 5.501], [5.163, 1.559, 22.063], [5.278, 2.668, 25.713], [10.412, 1.851, 15.878], [8.945, 1.664, 22.057], [1.646, 6.71, 22.011], [3.526, 1.519, 26.137], [11.058, 9.279, 18.934], [7.079, 0.67, 22.48], [3.524, 10.585, 24.609], [7.03, 10.584, 24.608], [1.911, 4.848, 20.918], [5.277, 3.921, 24.131], [3.544, 10.846, 22.435], [7.029, 9.211, 26.078], [10.528, 9.21, 26.089], [8.788, 9.173, 24.126], [3.558, 6.12, 22.534], [3.525, 6.772, 26.138], [7.078, 8.156, 22.289], [5.277, 1.196, 24.322], [10.525, 5.33, 24.614], [8.777, 6.448, 24.318], [7.028, 1.519, 26.136], [10.52, 10.834, 22.568], [8.842, 7.048, 22.054], [5.277, 7.918, 25.71], [3.756, 4.133, 20.568], [1.769, 9.172, 24.126], [8.78, 3.923, 24.129], [10.551, 7.97, 22.565], [7.051, 5.652, 22.373], [1.46, 0.559, 20.541], [1.776, 1.199, 24.32], [3.524, 5.332, 24.616], [5.276, 6.446, 24.323], [1.858, 1.667, 22.14], [8.449, 3.292, 21.03], [7.029, 3.96, 26.084], [9.009, 4.761, 16.702], [8.779, 1.199, 24.317], [0.671, 5.64, 14.862], [10.345, 5.522, 22.431], [1.776, 3.921, 24.134], [3.523, 9.211, 26.077], [7.027, 6.77, 26.136], [8.779, 2.666, 25.711], [7.027, 5.332, 24.613], [7.037, 9.548, 20.755], [5.278, 9.171, 24.126], [5.154, 8.443, 20.708], [6.834, 4.942, 18.579], [5.351, 7.033, 22.08], [8.923, 8.523, 20.713], [3.463, 2.871, 22.222], [10.722, 2.797, 21.903], [8.779, 7.918, 25.709], [1.272, 5.586, 18.067], [10.523, 3.958, 26.087], [10.752, 9.403, 21.078], [3.055, 2.814, 17.8], [1.774, 7.919, 25.71], [5.657, 3.206, 21.012], [10.524, 6.767, 26.138], [10.527, 10.58, 24.611], [10.527, 1.515, 26.138], [1.775, 6.447, 24.322], [7.006, 4.595, 20.584], [9.07, 9.206, 16.711], [10.054, 7.194, 12.416], [10.421, 4.354, 20.559], [3.527, 3.961, 26.089], [1.776, 2.665, 25.716], [8.88, 0.516, 20.462], [4.63, 2.036, 14.747], [7.076, 8.902, 18.821], [5.529, 0.477, 20.451], [1.802, 5.579, 16.299], [1.868, 1.106, 17.405], [7.232, 6.955, 16.929], [3.494, 6.064, 16.127], [10.024, 3.516, 14.224], [10.407, 9.723, 12.772], [2.142, 8.525, 21.26], [10.483, 8.167, 14.711], [2.499, 1.73, 14.866], [5.248, 8.98, 16.943], [0.598, 6.808, 20.163], [9.88, 8.65, 11.428], [2.896, 7.774, 18.704], [10.603, 3.152, 19.051], [4.353, 1.527, 12.776], [2.24, 0.121, 13.045], [3.447, 9.942, 19.836], [9.665, 7.086, 18.062], [0.587, 8.139, 10.061], [3.795, 4.547, 18.556], [1.253, 7.539, 16.626], [2.914, 3.951, 11.676], [9.966, 1.186, 18.259], [8.345, 5.884, 17.847], [5.201, 5.761, 20.49], [6.327, 1.996, 14.663], [4.953, 6.61, 18.019], [4.517, 2.332, 16.592], [4.401, 10.552, 14.876], [7.53, 0.72, 17.489], [1.888, 3.777, 16.4], [1.069, 7.551, 18.516], [7.375, 9.528, 17.088], [6.87, 9.486, 15.223], [8.743, 5.695, 20.068]]}, "run_times": ["melt and quench of 2 cells with the learned potential PET-MAD, 64 runs (183 atoms): 2,870 to 6,989 s each on 4 vCPUs (AMD EPYC, Intel Xeon).", "r²SCAN relaxation, 127 runs (183 atoms): 169 to 1,057 s each on 16 vCPUs (AMD EPYC, Intel Xeon).", "HSE06 single point, 3 runs (183 atoms): 567 to 1,254 s each on 16 vCPUs (AMD EPYC, Intel Xeon)."]}